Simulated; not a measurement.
{"formula": "Cs2NpO4", "space_group": "I4/mmm", "property": "relaxed structure and formation energy", "method": {"name": "r²SCAN", "program": "dft", "known_error": "On compounds of Pa to Cm in our tests, with or without rVV10, it missed over 50 measured formation enthalpies by 0.07 to 0.08 eV per atom and 147 volumes by 2.2% on average."}, "notes": ["A learned potential took the relaxation's first steps, and DFT finished it. No distortion of lower symmetry was looked for, except any that an order of spins or orbitals brings, so the crystal may be unstable against one.", "The values with spin–orbit coupling rest on a further run, with no atom moved and the spins started along c. All the others leave it out. With Pa to Cm we haven't tested the coupling's effect on the formation energy against measurement, and it can differ much between functionals and between programs.", "The hull is built from a list of measured and predicted phases of these elements, in the same method. Most of those were relaxed by a learned potential and then loosely by DFT, which in a few left the potential's cell as it was.", "In our tests the cohesive energies of Th to Cm missed by up to 1 eV per atom.", "A label such as O1 counts that element's sites, in the structure's order.", "The formation energy is relative to bcc Cs, α-Np and O₂ molecules.", "Our list of phases has no other structure of this formula, so none was compared.", "The relaxed crystal is itself among the listed phases, one from the Materials Project.", "A partly filled 5f shell has several states in r²SCAN, and a calculation can end in one that is up to 0.1 eV per atom above the lowest, with another gap and another ranking of the magnetic orders.", "The moments on neptunium are the spins alone, without the orbital moment, which opposes the spin and is usually as large or larger. The real moments on neptunium, and their order, may be quite different, or they may vanish.", "Neptunium has no stable isotope, so this crystal is radioactive.", "Its gap is called direct or indirect in the zone of the magnetic cell, which is twice as large as the crystal's primitive cell and folds its bands. r²SCAN puts the filled 5f levels of neptunium too high and the empty ones too low, so the real gap may be much wider than r²SCAN's, as it was by 1.5 to 2 eV in our tests of three dioxides.", "With spin–orbit coupling a gap in r²SCAN is usually too narrow, so it needn't be nearer the real one than the gap without.", "r²SCAN can choose the wrong magnetic order, or give one to a crystal that really has none."], "values": {"formation_energy_eV_per_atom": -2.701, "energy_above_hull_meV_per_atom": 0, "cohesive_energy_eV_per_atom": 5.14, "band_gap_eV": 1.66, "gap_is_direct": true, "least_direct_gap_eV": 1.66, "density_g_per_cm3": 6.58, "volume_Å3_per_atom": 20.44, "magnetic_order": "antiferromagnetic", "kind_of_order_is_decided_in_this_method": true, "net_moment_μB_per_formula_unit": 0.0, "formation_energy_with_spin_orbit_eV_per_atom": -2.733, "band_gap_with_spin_orbit_eV": 1.13, "dimensions_of_bonding": 3, "is_polar": false, "nearest_neighbours_Å": {"Np–O": 1.9, "Cs–O": 3.12}, "neighbours": {"Cs": "9 O (4 at 3.12, 4 at 3.18 and 1 at 3.26 Å)", "Np": "6 O (2 at 1.90 and 4 at 2.19 Å, the nearest two 180° apart) [NpO₆ octahedron, uneven bonds]", "O1": "2 Np at 2.19 Å (180° apart) and 4 Cs at 3.18 Å", "O2": "1 Np at 1.90 Å and 5 Cs (4 at 3.12 and 1 at 3.26 Å)"}, "shortest_distances_of_other_pairs_Å": {"Cs–Np": 3.86}, "lowest_mixture_of_other_formulas": [{"formula": "Cs2Np2O7", "space_group": "Pbam", "share_of_atoms": 0.524, "formation_energy_eV_per_atom": -2.848, "structure_is_by_analogy": true}, {"formula": "Cs4NpO5", "space_group": "I4/m", "share_of_atoms": 0.476, "formation_energy_eV_per_atom": -2.324, "structure_is_by_analogy": true}], "energy_above_that_mixture_meV_per_atom": -103}, "measured": ["Measured: formation enthalpy -1788.1 kJ/mol (298.15 K).", "Measured: formation enthalpy -1788.1 kJ/mol, or -2.6475 eV/atom (298.15 K).", "Measured: formation enthalpy -2.6475 eV/atom (298.15 K)."], "structure": {"cell": {"a": 4.376, "c": 14.939}, "sites": [["Cs", "4e", 0, 0, 0.3454], ["Np", "2a", 0, 0, 0], ["O", "4c", 0, 0.5, 0], ["O", "4e", 0, 0, 0.127]], "relaxed_in": "r²SCAN", "before_relaxation": {"source": "a calculated one from the Materials Project", "space_group": "I4/mmm", "cell": {"a": 4.366, "c": 14.911}, "sites": [["Cs", "4e", 0, 0, 0.3442], ["Np", "2a", 0, 0, 0], ["O", "4c", 0, 0.5, 0], ["O", "4e", 0, 0, 0.1279]]}}, "notes_on_the_results": {"notes": ["Through its 6 O, Np shares corners with 4 Np (Np–O–Np 180°). That count leaves out Cs."]}, "run_times": {"relaxation_and_ground_state": ["r²SCAN single point, 10 runs: from 6 s (7 atoms, 64 k-points, light settings) to 35 s (14 atoms, 144 k-points, spin-polarised) on 4 vCPUs, summing to 3.2 min.", "r²SCAN single point, 3 runs (14 atoms, spin-polarised, light settings): from 10 s to 16 s (both of those: 32 k-points) on 16 vCPUs (AMD EPYC), summing to 38 s.", "r²SCAN relaxation (7 atoms, 64 k-points, spin-polarised, 7 steps): 48 s on 4 vCPUs (Intel Xeon 6975P-C).", "r²SCAN single point with band energies, 3 runs (14 atoms, spin-polarised): from 34 s (24 k-points, bands at 11 k-points) to 2.0 min (144 k-points, bands at 64 k-points) on 4 vCPUs (Intel Xeon 6975P-C), summing to 4.0 min.", "r²SCAN+SOC single point with band energies (14 atoms, 24 k-points, bands at 11 k-points): 4.9 min on 4 vCPUs (Intel Xeon Platinum 8259CL).", "r²SCAN+SOC single point with band energies (14 atoms, 24 k-points, with a search for the band edges over many further k-points): 3.7 min on 16 vCPUs (AMD EPYC).", "Together these used 2.0 vCPU-hours."]}}